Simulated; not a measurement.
{"formula": "Cr2Mn3C2", "space_group": "C2/c", "property": "magnetocrystalline anisotropy and orbital moments", "method": {"name": "r²SCAN with spin–orbit coupling, in the projected form, by second variation, summed by tetrahedra, without the spins' canting", "program": "dft", "known_error": "On 20 ferromagnetic metals in our tests, given their measured structures and orders, it had the measured easy direction for 16 and the anisotropy constant within a factor of two for 10, but another order can reverse its sign. r²SCAN has no unique form for spins that can tilt. On 60 random magnets with small cells, in the DFT code but with smearing, older PAW data and coarser k-meshes, the spin–orbit part in its multicollinear form, which we trust less, differed from the projected form's by a median of 21%, and had the other sign for 6."}, "notes": ["The anisotropy field is 2K/M, the magnetic hardness is √(K/μ₀M²), and the bound on the energy product is for a coercivity as large as that field.", "The anisotropy is for 0 K, and includes the dipolar energy. We haven't tested the orbital moments against measurements.", "The remaining notes are on the crystal's structure and ground state.", "r²SCAN puts the magnetic metals Cr, Fe and Co too low in energy beside many of their compounds, so one that has been made can seem unstable, most of all where that element is among its competing phases.", "r²SCAN can give a metal moments that are too large, or that the real one lacks, and can choose the wrong order."], "structure": {"cell": {"a": 11.743, "b": 4.753, "c": 5.171, "beta": 97.48}, "sites": [["Cr", "8f", 0.1007, 0.0875, 0.4239], ["Mn", "4e", 0, 0.5899, 0.25], ["Mn", "8f", 0.2104, 0.4099, 0.8072], ["C", "8f", 0.1069, 0.3052, 0.0897]], "relaxed_in": "r²SCAN", "starting_structure": "a calculated one, made by putting other elements into a structure from the Materials Project or the Crystallography Open Database and relaxing it with the learned potential PET-OMat"}, "values": {"anisotropy_constant_MJ_per_m3": 0.25, "anisotropy_energy_meV_per_magnetic_atom": 0.022, "easy_axis": "[−0.01 0 1]", "hard_axis": "[1 0 0.37]", "direction_is_clear_of_the_k_point_error": true, "anisotropy_field_T": 1.3, "magnetic_hardness_parameter": 1.13, "bound_on_the_energy_product_kJ_per_m3": 49, "spin_magnetisation_T": 0.5, "orbital_moments_μB": {"spins along [−0.01 0 1]": {"Cr": -0.013, "Mn1": 0.005, "Mn2": 0.009}, "spins along b": {"Cr": -0.011, "Mn1": 0.006, "Mn2": 0.009}}}, "ground_state": {"method": "r²SCAN", "program": "dft", "energy_above_hull_meV_per_atom": 98, "magnetic_order": "ferrimagnetic"}, "notes_on_the_results": {"notes": ["In the calculated order, spins are parallel out to 2.58 Å, and opposed in all of the Cr–Mn2 pairs at 2.60 Å and in none of the Mn2–Mn2 pairs at 2.65 Å. An element's sites are numbered as they come in the structure. The real crystal's pattern can be another.", "Spin–orbit coupling is added to the collinear state by second variation. In r²SCAN the spin moments within atomic spheres are Cr −2.04, Mn1 1.90, Mn2 2.79, C −0.08 μB. The magnetic atoms are taken to be those of Cr, Mn1 and Mn2.", "The easiest direction is [−0.01 0 1]. Spins along b cost 0.0222 meV per magnetic atom more, and along [1 0 0.37], the hardest, 0.0809. The barrier between the first two is K = 0.249 MJ/m³, to within about 0.006 from the k-points and how they are summed.", "In meV per magnetic atom, the energy along b less that along [−0.01 0 1] is made of −0.025 from spin–orbit coupling in second variation with smearing, +0.001 from removing the smearing and +0.047 from the dipolar fields between the atoms (without a sample's shape). Half the change in each element's spin–orbit energy is Cr +0.000, Mn −0.026, C +0.001. That splits what two elements cause together equally between them, and would add up to the first part if second order were exact.", "Orbital moments are means over a site's atoms, projected on orthogonalised (Löwdin) atomic orbitals, in second variation, and positive where parallel to the atom's spin.", "The dipolar part is summed over the spin density of the run without spin–orbit coupling. It leaves out each atom's field on itself, taking an atom to be all the points that lie nearest to it. With touching spheres as the atoms, it would be +0.044 meV per magnetic atom, in place of +0.047.", "In its projected form, r²SCAN sees the spin density only along the direction that is being tested, so a tilt of the spins away from that direction has no exchange field. Symmetry lets the spins cant when they lie along some of these directions. The projected form leaves out the energy of that canting, which can exceed the whole anisotropy, and reverse its sign.", "The finest k-mesh has 2,304 points. The directions' energies are summed on it by tetrahedra, which have no smearing but converge more slowly with the k-mesh. The density, the spin and orbital moments and the elements' shares have a Gaussian smearing of 0.1 eV. The PAW data and the cutoff, of 528 eV, are the defaults of the DFT code."]}, "run_times": {"this_property": ["r²SCAN single point (14 atoms, 288 k-points, spin-polarised): 36 s on 8 vCPUs (Intel Xeon).", "NumPy and SciPy, dipolar sum over the spin density: 6 s on 8 vCPUs (Intel Xeon).", "r²SCAN single point with force-theorem magnetic anisotropy, continued from the converged state (14 atoms, 288 k-points, 2,304-point k-mesh for the non-self-consistent bands, spin-polarised): 8.4 min on 8 vCPUs (Intel Xeon).", "Together these used 73 vCPU-minutes."]}}